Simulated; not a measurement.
{"formula": "CsF", "space_group": "Fm-3m", "property": "the elastic constants, and the bulk, shear and Young's moduli, in a hybrid", "method": {"name": "small strains in a hybrid, starting from the crystal as relaxed in HSEsol", "program": "dft", "run_in": "HSEsol", "as_run": ["The DFT code strained the relaxed crystal in HSEsol. Its stresses are corrected for a coarse k-mesh by runs of r²SCAN."], "in_general": "The crystal is strained slightly along each independent direction, in the hybrid that relaxed it and its own magnetic order. Each cell's atoms are relaxed on a coarse k-mesh, and r²SCAN's change of stress on a fine one corrects for that, except in a magnetic or correlated insulator, or where a strain nearly closes r²SCAN's gap. The moduli are Hill's means at 0 K. The DFT code relaxes the crystal and each strained cell's atoms, and gives the stresses. Our own scripts combine them and fit the constants."}, "notes": ["The DFT code strained the relaxed crystal in HSEsol. Its stresses are corrected for a coarse k-mesh by runs of r²SCAN."], "structure": {"cell": {"a": 5.944}, "sites": [["Cs", "4a", 0, 0, 0], ["F", "4b", 0.5, 0.5, 0.5]], "relaxed_in": "HSEsol", "starting_structure": "a measured one from the Crystallography Open Database"}, "values": {"bulk_modulus_in_GPa": 26, "shear_modulus_in_GPa": 11, "Young's_modulus_in_GPa": 29}, "notes_on_the_results": {"notes": ["Elastic constants in GPa (atoms relaxed under strains of about 1%): C₁₁ = 50.4, C₁₂ = 14.4, C₄₄ = 7.9.", "A polycrystal, by Hill's mean: bulk modulus 26.4 GPa, shear modulus 11.0 GPa, Young's modulus 29.1 GPa, Poisson's ratio 0.32.", "Held at the hybrid's lattice and not its own, and with its atoms relaxed, r²SCAN gives a bulk modulus of 30.8 GPa and a shear modulus of 11.3 GPa."]}, "run_times": {"this_calculation": ["r²SCAN relaxation in a fixed cell for the elastic constants, 3 runs (2 atoms, 7×7×7 k-mesh, 1 step): 1 to 2 s each on 4 vCPUs (AMD EPYC), summing to 5 s.", "HSEsol relaxation in a fixed cell for the elastic constants, 2 runs (2 atoms, 4×4×4 k-mesh, 1 step): 3 s each on 16 vCPUs (AMD EPYC).", "r²SCAN single point for the elastic constants, 4 runs (2 atoms): from 1 s (4×4×4 k-mesh) to 2 s (7×7×7 k-mesh) on 4 vCPUs (AMD EPYC), summing to 5 s.", "Together these used 2.3 vCPU-minutes."]}}